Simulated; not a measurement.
{"material": "amorphous Al₁O₀.₆N₀.₆ on Ge", "family": "amorphous insulators on silicon, germanium and other cubic channels", "design": {"channel": "Ge", "host": "Al", "guest": "Al", "share": 0.2, "nitrogen": 0.5}, "what": "band alignment of amorphous Al₁O₀.₆N₀.₆ and Ge(001), as the mean of 10 stacks", "method": "A stack is periodic, with two abrupt interfaces on Ge(001), and has no native oxide, interlayer or hydrogen. No fixed charge is added. The insulator has just enough extra anions to take the electrons of the faces' cut bonds. The insulator was melted and quenched between the faces by the learned potential PET-MAD, with every mass set to 25 u, under restraints that keep the channel whole, its back bonds free of anions, the anions apart and the film unpolarised. Then r²SCAN relaxed it for up to about eight steps at one k-point, with the channel's inner planes held, and lined up the two sides by the potentials at their atoms. The insulator's edges are medians over 6 cells of the glass alone, which PET-MAD quenched and r²SCAN relaxed. They are from PBE0 with 1/ε∞ of exact exchange, in one snapshot of PET-MAD's zero-point and 300 K vibrations. The channel's edges are HSE06's at r²SCAN's lattice, with the valence edge raised as spin–orbit coupling raises r²SCAN's. The code is our DFT code, but for the channel's lattice and spin–orbit shift and the glass's ε∞, which are VASP's. VASP is version 6.6.1, in our patched build r9 for the channel, and our patched build r10 for the permittivity. Stacks and cells of the glass are tested by their structures, with limits of our own, and those that fail are left out of the means. A stack fails if no chain of bonds leads through its insulator, if it holds a molecule of N₂, or if it partly crystallised. A cell of the glass fails for either of the last two reasons, and also counts as partly crystallised if neighbouring cations' bond-order vectors q₆ overlap by over 0.5 on average. One with a bond between two anions is also run in r²SCAN on 2×2×2 k-points, and fails unless it has a gap of at least 0.5 eV there. Any that fail several tests are counted under only one. The method's own check against measurements was made without these tests. PET-MAD gives forces in two ways, as the gradient of its energy and by a quicker direct prediction, which needn't agree with it. The glass alone was quenched with the gradient. The stacks, and the glasses in the method's own check against measurements, were quenched with the direct forces. On average, the middles of the stacks' films are 92% as dense as the glass. In 1 of the 10 stacks that count, the film has a bond between two anions. In 9 of the 10 stacks that count, the potential bends inside the channel as if that had lost electrons to the film. The optical permittivity is from r²SCAN in VASP.", "check_against_measurements": {"summary": "This method failed its check, against internal photoemission from one group on 12 channels and photoemission from seven groups on silicon. Between channels, a change in the insulator's conduction edge over the channel's valence edge was 0.68 eV off (root mean square), where 0.5 was allowed and predicting no change gives 0.70. A change of insulator was 0.69 eV off for electrons, against 0.64, and 0.87 for holes, against 0.92. Without silica, both were about twice as far off as predicting no change. Against internal photoemission, the conduction edges of insulators other than silica lay 0.5 eV too low on silicon, on average, and 0.5 eV too high on germanium. Barriers for holes were 0.7 eV too high on average, and Al₂O₃'s and HfO₂'s on silicon 0.9 to 2.3 eV too high. Nine of the alloy channels weren't compared, SiGe among them. The channel's gap, which the barrier for electrons subtracts, is unchecked, as are the density, the permittivity and the bonds.", "properties": {}}, "caveats": ["The potential feels no long-range field, and it sets where the ions near the interface end up, and so the interface's dipole. Melting eight pairs again in r²SCAN moved their mean barriers by up to 0.7 eV, and the standard errors leave that out.", "A stack has a gap if r²SCAN gives it over 0.3 eV at its one k-point. The others are averaged in, and the mean is unsound if they are the majority.", "By our own rule, a cell is partly crystallised if its cations' strongest Bragg peak is over half a perfect crystal's. Glassy ones have 0.15 to 0.4 of it, and some lie between.", "The hybrid's gaps of these glasses can miss those of real films by about 2 eV either way. Silica's is 9.9 eV against a measured 8.9 (Afanas'ev and Stesmans, 2000)."], "percent_of_stacks_with_a_gap": 20.0, "channel_gap_ev": 0.618, "values": {"electron_barrier_ev": null, "hole_barrier_ev": null, "insulator_gap_ev": 4.998, "density_g_cm3": 3.007, "optical_permittivity": 3.534}, "standard_errors_of_sampling": {"electron_barrier_ev": null, "hole_barrier_ev": null, "insulator_gap_ev": 0.116, "density_g_cm3": 0.029, "optical_permittivity": 0.027}, "standard_deviation_between_stacks_ev": null, "with_the_glass_edges_from": {"r2scan": {"electron_barrier_ev": null, "hole_barrier_ev": null}, "hse06": {"electron_barrier_ev": null, "hole_barrier_ev": null}, "dielectric_dependent_pbe0_at_rest": {"electron_barrier_ev": null, "hole_barrier_ev": null}}, "tests_of_the_structures": {"stacks": {"calculated": 10, "passed": 10}, "cells_of_the_glass": {"calculated": 6, "passed": 6}}, "definitions": "The barrier for holes is the channel's valence edge less the insulator's, and that for electrons is the insulator's conduction edge less the channel's. By our own rule, the glass's valence edge passes over one filled level for every 20 anions, which in oxides usually puts it 0.2 to 0.7 eV under the highest, and with nitrogen can put it further. Its conduction edge passes over up to as many empty levels that are spread over fewer than ten atoms.", "notes_on_the_results": {"why_null": "Most of this design's stacks have no gap, so charge can cross their interfaces and pin the line-up. The mean barriers are left null, as are those of each stack with no gap. Values of electron_barrier_ev, hole_barrier_ev and standard_deviation_between_stacks_ev that aren't known to be sound are left out."}, "run_times": ["r²SCAN and HSE06 on the channel's crystal in our DFT code (8 atoms): 44 s on 16 vCPUs (Intel Xeon).", "melt and quench of the insulator on the channel with PET-MAD, 10 runs (268 atoms): 638 to 1,777 s each on 16 vCPUs (AMD EPYC, Intel Xeon).", "r²SCAN relaxation of the stack in our DFT code, 10 runs (268 atoms): 282 to 607 s each on 16 vCPUs (AMD EPYC, Intel Xeon).", "melt, quench and vibrations of the glass with PET-MAD, on its energy's gradient, 6 runs (132 atoms): 3,663 to 5,017 s each on 4 vCPUs (Intel Xeon).", "r²SCAN relaxation of the glass in our DFT code, 6 runs (132 atoms): 74 to 415 s each on 16 vCPUs (AMD EPYC, Intel Xeon).", "levels of the glass in our DFT code, once with HSE06 and twice with dielectric-dependent PBE0, 6 runs (132 atoms): 124 to 283 s each on 16 vCPUs (AMD EPYC)."]}